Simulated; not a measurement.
{"formula": "Na3VOS3", "space_group": "Cmc2_1", "property": "Bader charges", "method": {"name": "r²SCAN, with Bader's analysis of the density", "program": "our DFT code", "known_error": "In our tests on over 100 crystals, our DFT code's and VASP's mean charges of an element differed by 0.01 e in the median, and by about 0.3 e at most, in perchlorates, where our DFT code's match a calculation with all the electrons."}, "notes": ["Sites are numbered by element in the order of the structure's list, and are given only where an element's atoms differ by 0.05 e or more.", "A Bader charge is not an oxidation state: in a salt it's usually smaller, and in an alloy it also counts how the atoms share the space.", "Our own script averages the atoms' charges, and gives any maximum of the density on a bond between two like atoms of a non-metal or metalloid to those atoms.", "The remaining notes are on the crystal's structure and ground state.", "In our tests on thirteen oxides of pentavalent V, the gap in r²SCAN was from 13% narrower than the measured one to 30% wider, and more often wider."], "values": {"mean_charges_e": {"Na": 0.88, "V": 1.81, "O": -1.07, "S": -1.12}, "charges_of_unlike_sites_e": {"S1": -1.16, "S2": -1.1}, "mean_basin_volumes_Å3": {"Na": 9.4, "V": 9.2, "O": 18.4, "S": 37.4}}, "structure": {"cell": {"a": 9.652, "b": 11.871, "c": 5.87}, "sites": [["Na", "4a", 0, 0.1186, 0], ["Na", "8b", 0.2065, 0.3794, 0.02], ["V", "4a", 0, 0.2965, 0.419], ["O", "4a", 0, 0.3014, 0.1374], ["S", "4a", 0, 0.1187, 0.5158], ["S", "8b", 0.1895, 0.376, 0.5344]], "relaxed_in": "r²SCAN", "starting_structure": "a measured one from the Crystallography Open Database"}, "ground_state": {"method": "r²SCAN", "program": "our DFT code", "energy_above_hull_meV_per_atom": 0, "magnetic_order": "none"}, "run_times": {"this_property": ["Our DFT code, r²SCAN single point with Bader charges (16 atoms, 120 k-points): 28 s on 4 vCPUs (AMD EPYC)."]}}